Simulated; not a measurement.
{"formula": "K2LiLaBr6", "space_group": "P2_1/c", "property": "band gap", "method": {"name": "HSE06, without phonons or spin–orbit coupling, but for the values that name the coupling", "program": "dft"}, "notes": ["The change that spin–orbit coupling makes to the gap is from HSE06 made self-consistent with it.", "Coordinates of k are in the reciprocal axes of the conventional cell."], "structure": {"cell": {"a": 7.432, "b": 7.95, "c": 12.992, "beta": 123.86}, "sites": [["K", "4e", 0.2165, 0.0837, 0.7465], ["Li", "2a", 0, 0, 0], ["La", "2d", 0.5, 0, 0.5], ["Br", "4e", 0.125, 0.2002, 0.4455], ["Br", "4e", 0.2534, 0.6876, 0.4478], ["Br", "4e", 0.3465, 0.0257, 0.2389]], "relaxed_in": "r²SCAN+rVV10", "starting_structure": "a calculated one from the Alexandria database"}, "values": {"band_gap_eV": 5.66, "gap_type": "indirect", "valence_top_at": "Γ", "conduction_bottom_at": "zone-boundary point k = (0.5, 0, 0)", "least_direct_gap_eV": 5.73, "least_direct_gap_at": "zone-boundary point k = (0.5, 0, 0)", "band_gap_with_spin_orbit_eV": 5.48, "least_direct_gap_with_spin_orbit_eV": 5.56}, "ground_state": {"method": "r²SCAN+rVV10", "program": "dft", "energy_above_hull_meV_per_atom": 48, "band_gap_eV": 4.57, "magnetic_order": "none"}, "notes_on_the_results": {"on_the_method": {"known_error": "In our tests on ten ionic halides to which it gave 4 to 6 eV, HSE06 was 1.1 to 2.6 eV narrower than the measured band gap."}}, "run_times": {"this_property": ["HSE06 single point with band energies (20 atoms, 8 k-points, bands at 5 k-points): 29 s on 16 vCPUs (Intel Xeon).", "r²SCAN+SOC single point with band energies (20 atoms, 12 k-points, with a search for the band edges over many further k-points): 28 s on 16 vCPUs (Intel Xeon).", "HSE06+SOC single point with band energies (20 atoms, 8 k-points, bands at 1 k-point): 70 s on 32 vCPUs (Intel Xeon).", "r²SCAN single point (20 atoms, 18 k-points): 16 s on 4 vCPUs (Intel Xeon).", "r²SCAN single point (20 atoms, 72 k-points): 10 s on 16 vCPUs (Intel Xeon).", "r²SCAN single point with band energies (20 atoms, 18 k-points, bands at 68 k-points): 30 s on 16 vCPUs (Intel Xeon).", "r²SCAN single point with band energies (20 atoms, 18 k-points, bands at 5 k-points): 22 s on 4 vCPUs (Intel Xeon).", "Together these used 66 vCPU-minutes."]}}